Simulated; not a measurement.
{"material": "amorphous Ta₀.₈Hf₀.₂O₂.₄ on Si", "family": "amorphous insulators on silicon, germanium and other cubic channels", "design": {"channel": "Si", "host": "Ta", "guest": "Hf", "share": 0.2, "nitrogen": 0}, "what": "one periodic stack of amorphous Ta₀.₈Hf₀.₂O₂.₄ and Si(001), with two interfaces", "formula": "Hf6Ta24O88Si88", "method": "A stack is periodic, with two abrupt interfaces on Si(001), and has no native oxide, interlayer, hydrogen or fixed charge. The insulator has just enough extra anions to take the electrons of the faces' cut bonds. The insulator was melted and quenched between the faces by the learned potential PET-MAD, with every mass set to 25 u, under restraints that keep the channel whole, its back bonds free of anions, the anions apart and the film unpolarised. Then r²SCAN relaxed it for up to about eight steps at one k-point, with the channel's inner planes held, and lined up the two sides by the potentials at their atoms. The insulator's edges are medians over 6 cells of the glass alone, which PET-MAD quenched and r²SCAN relaxed. They are from PBE0 with 1/ε∞ of exact exchange, in one snapshot of PET-MAD's zero-point and 300 K vibrations. The channel's edges are HSE06's at r²SCAN's lattice, with the valence edge raised as spin–orbit coupling raises r²SCAN's. The code is our DFT code, but for the channel's lattice and spin–orbit shift and the glass's ε∞, which are VASP's.", "check_against_measurements": {"summary": "This method failed its check, against internal photoemission from one group on 12 channels and photoemission from seven groups on silicon. Between channels, a change in the insulator's conduction edge over the channel's valence edge was 0.68 eV off (root mean square), where 0.5 was allowed and predicting no change gives 0.70. A change of insulator was 0.69 eV off for electrons, against 0.64, and 0.87 for holes, against 0.92. Without silica, both were about twice as far off as predicting no change. Against internal photoemission, the conduction edges of insulators other than silica lay 0.5 eV too low on silicon, on average, and 0.5 eV too high on germanium. Barriers for holes were 0.7 eV too high on average, and Al₂O₃'s and HfO₂'s on silicon 0.9 to 2.3 eV too high. Nine of the alloy channels weren't compared, SiGe among them. The channel's gap, which the barrier for electrons subtracts, is unchecked, as are the density, the permittivity and the bonds.", "properties": {}}, "caveats": ["The potential feels no long-range field, and it sets where the ions near the interface end up, and so the interface's dipole. Melting eight pairs again in r²SCAN moved their mean barriers by up to 0.7 eV, and the standard errors leave that out.", "A stack has a gap if r²SCAN gives it over 0.3 eV at its one k-point. The others are averaged in, and the mean is unsound if they are the majority.", "By our own rule, a cell is partly crystallised if its cations' strongest Bragg peak is over half a perfect crystal's. Glassy ones have 0.15 to 0.4 of it, and some lie between.", "The hybrid's gaps of these glasses can miss those of real films by about 2 eV either way. Silica's is 9.9 eV against a measured 8.9 (Afanas'ev and Stesmans, 2000)."], "against_photoemission": "This very pair wasn't compared. In the check's Ta₂O₅ on Si, the barrier for holes is 0.53 eV above one group's measured value. This design may miss by another amount.", "this_stack": {"electron_barrier_ev": 0.612, "hole_barrier_ev": 4.03, "r2scan_gap_at_one_k_point_ev": 0.537}, "mean_of_all_stacks": {"electron_barrier_ev": 0.669, "hole_barrier_ev": 3.971, "percent_with_a_gap": 100.0}, "partly_crystallised": false, "strongest_bragg_peak_of_the_cations": 0.256, "mean_atom_of_the_channel_faces": {"bonds_to_insulator_anions": 2.062, "bonds_to_insulator_cations": 0.0, "bonds_along_the_face": 0.0, "share_with_under_four_bonds": 0.062}, "largest_force_left_ev_angstrom": 0.127, "quench_ps": 14.1, "structure_from_learned_potential": {"lattice_angstrom": [[10.88, 0.0, 0.0], [0.0, 10.88, 0.0], [0.0, 0.0, 30.786]], "sites_fractional": [["Si", 0.9994, 0.058, 0.4432], ["Si", 0.2384, 0.2271, 0.4417], ["Si", 0.0674, 0.522, 0.4505], ["Si", 0.2248, 0.7654, 0.4387], ["Si", 0.5337, 0.0266, 0.4451], ["Si", 0.716, 0.2504, 0.4332], ["Si", 0.4912, 0.5764, 0.4606], ["Si", 0.734, 0.7157, 0.4495], ["Si", 0.1416, 0.3788, 0.3985], ["Si", 0.3831, 0.1211, 0.3993], ["Si", 0.1025, 0.8955, 0.3991], ["Si", 0.3751, 0.6452, 0.3998], ["Si", 0.5944, 0.3958, 0.4001], ["Si", 0.8675, 0.1451, 0.3922], ["Si", 0.6344, 0.8707, 0.4028], ["Si", 0.8853, 0.6122, 0.4074], ["Si", 0.0071, 0.2617, 0.3525], ["Si", 0.2491, 0.0004, 0.355], ["Si", 0.9938, 0.748, 0.3569], ["Si", 0.2601, 0.5076, 0.3544], ["Si", 0.5002, 0.2529, 0.3539], ["Si", 0.7516, 0.9982, 0.3542], ["Si", 0.5056, 0.7578, 0.3545], ["Si", 0.7492, 0.497, 0.358], ["Si", 0.125, 0.125, 0.3092], ["Si", 0.375, 0.375, 0.3092], ["Si", 0.125, 0.625, 0.3092], ["Si", 0.375, 0.875, 0.3092], ["Si", 0.625, 0.125, 0.3092], ["Si", 0.875, 0.375, 0.3092], ["Si", 0.625, 0.625, 0.3092], ["Si", 0.875, 0.875, 0.3092], ["Si", 0.0, 0.0, 0.265], ["Si", 0.25, 0.25, 0.265], ["Si", 0.0, 0.5, 0.265], ["Si", 0.25, 0.75, 0.265], ["Si", 0.5, 0.0, 0.265], ["Si", 0.75, 0.25, 0.265], ["Si", 0.5, 0.5, 0.265], ["Si", 0.75, 0.75, 0.265], ["Si", 0.125, 0.375, 0.2209], ["Si", 0.375, 0.125, 0.2209], ["Si", 0.125, 0.875, 0.2209], ["Si", 0.375, 0.625, 0.2209], ["Si", 0.625, 0.375, 0.2209], ["Si", 0.875, 0.125, 0.2209], ["Si", 0.625, 0.875, 0.2209], ["Si", 0.875, 0.625, 0.2209], ["Si", 0.0, 0.25, 0.1767], ["Si", 0.25, 0.0, 0.1767], ["Si", 0.0, 0.75, 0.1767], ["Si", 0.25, 0.5, 0.1767], ["Si", 0.5, 0.25, 0.1767], ["Si", 0.75, 0.0, 0.1767], ["Si", 0.5, 0.75, 0.1767], ["Si", 0.75, 0.5, 0.1767], ["Si", 0.125, 0.125, 0.1325], ["Si", 0.375, 0.375, 0.1325], ["Si", 0.125, 0.625, 0.1325], ["Si", 0.375, 0.875, 0.1325], ["Si", 0.625, 0.125, 0.1325], ["Si", 0.875, 0.375, 0.1325], ["Si", 0.625, 0.625, 0.1325], ["Si", 0.875, 0.875, 0.1325], ["Si", 0.009, 0.9896, 0.0907], ["Si", 0.2498, 0.2515, 0.0853], ["Si", 0.0014, 0.4979, 0.0863], ["Si", 0.2487, 0.7477, 0.0888], ["Si", 0.4999, 0.0023, 0.0884], ["Si", 0.7447, 0.2553, 0.0903], ["Si", 0.5003, 0.4969, 0.0877], ["Si", 0.7567, 0.7412, 0.0878], ["Si", 0.1198, 0.3712, 0.0386], ["Si", 0.3835, 0.131, 0.0415], ["Si", 0.1274, 0.8716, 0.0431], ["Si", 0.3643, 0.6138, 0.0451], ["Si", 0.6363, 0.3871, 0.0433], ["Si", 0.8798, 0.1186, 0.0543], ["Si", 0.6177, 0.8551, 0.0473], ["Si", 0.878, 0.6213, 0.0397], ["Si", 0.9666, 0.2477, 0.0037], ["Si", 0.2798, 0.9758, 0.0028], ["Si", 0.0194, 0.7348, 0.9957], ["Si", 0.2239, 0.5209, 0.9942], ["Si", 0.543, 0.2346, 0.0], ["Si", 0.7217, 0.0191, 0.0216], ["Si", 0.4704, 0.755, 0.0034], ["Si", 0.8002, 0.4724, 0.9886], ["O", 0.6412, 0.1303, 0.4573], ["O", 0.293, 0.032, 0.857], ["O", 0.1828, 0.7914, 0.7232], ["O", 0.1622, 0.3242, 0.5682], ["O", 0.4603, 0.4775, 0.8924], ["O", 0.6946, 0.8987, 0.7437], ["O", 0.4007, 0.3284, 0.564], ["Ta", 0.2849, 0.4038, 0.8893], ["O", 0.9336, 0.0627, 0.703], ["Ta", 0.2744, 0.4168, 0.5257], ["O", 0.9044, 0.673, 0.6515], ["O", 0.6375, 0.1142, 0.9953], ["Ta", 0.6402, 0.8717, 0.8652], ["O", 0.1815, 0.6121, 0.7864], ["O", 0.5315, 0.2785, 0.9501], ["O", 0.5313, 0.9886, 0.8914], ["O", 0.0745, 0.2165, 0.7547], ["Ta", 0.0484, 0.2739, 0.8126], ["O", 0.4329, 0.5938, 0.6521], ["Ta", 0.3728, 0.9952, 0.6578], ["O", 0.4786, 0.7019, 0.4942], ["O", 0.809, 0.9857, 0.8778], ["O", 0.5066, 0.0361, 0.6936], ["Hf", 0.0127, 0.3638, 0.7159], ["O", 0.4281, 0.8498, 0.7491], ["Ta", 0.0434, 0.7063, 0.6849], ["O", 0.9533, 0.4608, 0.605], ["O", 0.0613, 0.7629, 0.8415], ["O", 0.5391, 0.2486, 0.6403], ["O", 0.8376, 0.3443, 0.7011], ["O", 0.1689, 0.6754, 0.6417], ["Ta", 0.2983, 0.7161, 0.7612], ["O", 0.2262, 0.0245, 0.9578], ["O", 0.7658, 0.785, 0.4957], ["O", 0.0716, 0.9468, 0.8876], ["O", 0.4245, 0.2578, 0.8671], ["O", 0.1998, 0.3042, 0.8363], ["O", 0.732, 0.3986, 0.6185], ["O", 0.1286, 0.6351, 0.9858], ["O", 0.0012, 0.1682, 0.9611], ["O", 0.3282, 0.7996, 0.5709], ["O", 0.2863, 0.2747, 0.4887], ["Hf", 0.5859, 0.6194, 0.9069], ["O", 0.418, 0.6074, 0.7391], ["O", 0.2794, 0.4775, 0.9483], ["O", 0.968, 0.4121, 0.8546], ["O", 0.0483, 0.5483, 0.7075], ["O", 0.9665, 0.7916, 0.9504], ["Hf", 0.0817, 0.9777, 0.7212], ["O", 0.1066, 0.9779, 0.7879], ["O", 0.5212, 0.6897, 0.9604], ["O", 0.9214, 0.4893, 0.9515], ["O", 0.0005, 0.17, 0.867], ["O", 0.5947, 0.4084, 0.7015], ["Ta", 0.497, 0.2071, 0.5844], ["Ta", 0.0271, 0.3007, 0.601], ["O", 0.2783, 0.8346, 0.4825], ["O", 0.7883, 0.2937, 0.478], ["Ta", 0.7362, 0.8408, 0.5545], ["Ta", 0.5591, 0.5728, 0.6978], ["O", 0.8589, 0.2094, 0.8059], ["Ta", 0.1727, 0.9069, 0.8363], ["O", 0.8399, 0.3277, 0.9977], ["O", 0.3807, 0.8692, 0.9914], ["O", 0.7832, 0.6637, 0.57], ["O", 0.6738, 0.61, 0.6533], ["O", 0.9223, 0.0706, 0.4888], ["O", 0.2348, 0.0382, 0.6901], ["Hf", 0.9204, 0.8146, 0.8886], ["O", 0.7485, 0.005, 0.5386], ["O", 0.643, 0.5956, 0.459], ["O", 0.9426, 0.8028, 0.7326], ["O", 0.7315, 0.7661, 0.9063], ["O", 0.6896, 0.4909, 0.8684], ["O", 0.0114, 0.1158, 0.6133], ["O", 0.6754, 0.6497, 0.7397], ["O", 0.2169, 0.2701, 0.9191], ["O", 0.0328, 0.4287, 0.7813], ["O", 0.6357, 0.181, 0.8539], ["Ta", 0.3192, 0.6703, 0.614], ["O", 0.9198, 0.6261, 0.8765], ["O", 0.3997, 0.0643, 0.601], ["O", 0.57, 0.8359, 0.5617], ["O", 0.1259, 0.1331, 0.4531], ["O", 0.2992, 0.8022, 0.8164], ["Ta", 0.8174, 0.1571, 0.8599], ["O", 0.0326, 0.8906, 0.6623], ["Ta", 0.8516, 0.4728, 0.8959], ["Ta", 0.9055, 0.0162, 0.6431], ["O", 0.702, 0.4974, 0.9472], ["O", 0.4061, 0.4881, 0.492], ["O", 0.1797, 0.5237, 0.8677], ["O", 0.8933, 0.2469, 0.5607], ["O", 0.7697, 0.1417, 0.6483], ["Ta", 0.4589, 0.0945, 0.8449], ["O", 0.9032, 0.6273, 0.79], ["O", 0.5849, 0.9657, 0.8146], ["O", 0.3709, 0.8315, 0.6524], ["O", 0.1302, 0.6577, 0.4544], ["O", 0.2908, 0.5497, 0.5723], ["Ta", 0.8118, 0.5658, 0.6166], ["O", 0.6358, 0.2062, 0.5504], ["O", 0.8174, 0.896, 0.6093], ["O", 0.1222, 0.4661, 0.4973], ["O", 0.5317, 0.74, 0.8622], ["O", 0.7901, 0.2921, 0.9002], ["O", 0.4821, 0.9843, 0.4936], ["Hf", 0.1226, 0.1176, 0.9177], ["Ta", 0.8001, 0.1662, 0.5205], ["Ta", 0.7043, 0.2967, 0.6639], ["O", 0.4486, 0.1079, 0.783], ["Ta", 0.4179, 0.8373, 0.5201], ["O", 0.7761, 0.8115, 0.8222], ["Ta", 0.5391, 0.9717, 0.752], ["Ta", 0.7978, 0.754, 0.7643], ["O", 0.0813, 0.3112, 0.6597], ["Ta", 0.0405, 0.5747, 0.8238], ["Hf", 0.5874, 0.3311, 0.8927]]}, "structure_after_r2scan": {"lattice_angstrom": [[10.88, 0.0, 0.0], [0.0, 10.88, 0.0], [0.0, 0.0, 30.786]], "sites_fractional": [["Si", 0.9969, 0.0602, 0.4394], ["Si", 0.2357, 0.2283, 0.4387], ["Si", 0.0646, 0.5254, 0.447], ["Si", 0.2213, 0.7694, 0.436], ["Si", 0.5319, 0.0276, 0.4423], ["Si", 0.7137, 0.2518, 0.4304], ["Si", 0.4881, 0.5759, 0.4553], ["Si", 0.7321, 0.7165, 0.4474], ["Si", 0.1389, 0.3805, 0.3968], ["Si", 0.3815, 0.1224, 0.3977], ["Si", 0.0985, 0.8981, 0.3973], ["Si", 0.3703, 0.6508, 0.3977], ["Si", 0.5889, 0.3992, 0.4007], ["Si", 0.8644, 0.1479, 0.39], ["Si", 0.6335, 0.8709, 0.4021], ["Si", 0.8832, 0.6128, 0.4063], ["Si", 0.007, 0.2616, 0.3513], ["Si", 0.2482, 0.0004, 0.354], ["Si", 0.9936, 0.7472, 0.3558], ["Si", 0.2599, 0.5082, 0.3535], ["Si", 0.5004, 0.2536, 0.3533], ["Si", 0.7509, 0.9977, 0.3533], ["Si", 0.5058, 0.7584, 0.3535], ["Si", 0.7471, 0.4966, 0.3574], ["Si", 0.125, 0.125, 0.3092], ["Si", 0.375, 0.375, 0.3092], ["Si", 0.125, 0.625, 0.3092], ["Si", 0.375, 0.875, 0.3092], ["Si", 0.625, 0.125, 0.3092], ["Si", 0.875, 0.375, 0.3092], ["Si", 0.625, 0.625, 0.3092], ["Si", 0.875, 0.875, 0.3092], ["Si", 0.0, 0.0, 0.265], ["Si", 0.25, 0.25, 0.265], ["Si", 0.0, 0.5, 0.265], ["Si", 0.25, 0.75, 0.265], ["Si", 0.5, 0.0, 0.265], ["Si", 0.75, 0.25, 0.265], ["Si", 0.5, 0.5, 0.265], ["Si", 0.75, 0.75, 0.265], ["Si", 0.125, 0.375, 0.2209], ["Si", 0.375, 0.125, 0.2209], ["Si", 0.125, 0.875, 0.2209], ["Si", 0.375, 0.625, 0.2209], ["Si", 0.625, 0.375, 0.2209], ["Si", 0.875, 0.125, 0.2209], ["Si", 0.625, 0.875, 0.2209], ["Si", 0.875, 0.625, 0.2209], ["Si", 0.0, 0.25, 0.1767], ["Si", 0.25, 0.0, 0.1767], ["Si", 0.0, 0.75, 0.1767], ["Si", 0.25, 0.5, 0.1767], ["Si", 0.5, 0.25, 0.1767], ["Si", 0.75, 0.0, 0.1767], ["Si", 0.5, 0.75, 0.1767], ["Si", 0.75, 0.5, 0.1767], ["Si", 0.125, 0.125, 0.1325], ["Si", 0.375, 0.375, 0.1325], ["Si", 0.125, 0.625, 0.1325], ["Si", 0.375, 0.875, 0.1325], ["Si", 0.625, 0.125, 0.1325], ["Si", 0.875, 0.375, 0.1325], ["Si", 0.625, 0.625, 0.1325], ["Si", 0.875, 0.875, 0.1325], ["Si", 0.0091, 0.9894, 0.0904], ["Si", 0.2507, 0.2503, 0.0848], ["Si", 0.0012, 0.4983, 0.0858], ["Si", 0.2489, 0.7469, 0.0881], ["Si", 0.5, 0.0024, 0.088], ["Si", 0.7445, 0.2551, 0.0898], ["Si", 0.5007, 0.4961, 0.0869], ["Si", 0.7567, 0.7412, 0.0874], ["Si", 0.1199, 0.3703, 0.0379], ["Si", 0.3831, 0.1283, 0.04], ["Si", 0.1277, 0.8717, 0.0421], ["Si", 0.3651, 0.6129, 0.0437], ["Si", 0.6348, 0.3847, 0.041], ["Si", 0.8801, 0.1178, 0.0535], ["Si", 0.6177, 0.8552, 0.0463], ["Si", 0.8778, 0.6215, 0.0384], ["Si", 0.9655, 0.2472, 0.003], ["Si", 0.2802, 0.9729, 0.0015], ["Si", 0.0217, 0.7327, 0.9956], ["Si", 0.2224, 0.5206, 0.9934], ["Si", 0.5424, 0.2303, 0.9988], ["Si", 0.7205, 0.0205, 0.0204], ["Si", 0.4697, 0.7559, 0.0022], ["Si", 0.7931, 0.4696, 0.9906], ["O", 0.6397, 0.1312, 0.454], ["O", 0.295, 0.0289, 0.8535], ["O", 0.174, 0.8007, 0.7227], ["O", 0.1584, 0.3252, 0.5656], ["O", 0.4611, 0.476, 0.8905], ["O", 0.688, 0.8869, 0.7421], ["O", 0.3992, 0.3284, 0.5595], ["Ta", 0.2867, 0.4038, 0.8889], ["O", 0.9322, 0.071, 0.7021], ["Ta", 0.2722, 0.4194, 0.5225], ["O", 0.9206, 0.6845, 0.6405], ["O", 0.6399, 0.1127, 0.9914], ["Ta", 0.6412, 0.8697, 0.8645], ["O", 0.1727, 0.6127, 0.7823], ["O", 0.5297, 0.2761, 0.9484], ["O", 0.5323, 0.9884, 0.8897], ["O", 0.0774, 0.2109, 0.7514], ["Ta", 0.0501, 0.27, 0.8108], ["O", 0.4461, 0.5987, 0.6466], ["Ta", 0.3798, 0.0001, 0.6553], ["O", 0.4756, 0.7085, 0.4881], ["O", 0.809, 0.9831, 0.8757], ["O", 0.5134, 0.0376, 0.6922], ["Hf", 0.007, 0.3642, 0.7142], ["O", 0.4203, 0.8528, 0.7457], ["Ta", 0.0395, 0.7114, 0.6837], ["O", 0.95, 0.4622, 0.5996], ["O", 0.0596, 0.76, 0.8396], ["O", 0.5388, 0.2516, 0.6356], ["O", 0.832, 0.3443, 0.701], ["O", 0.1762, 0.6768, 0.6435], ["Ta", 0.2902, 0.7174, 0.7585], ["O", 0.2257, 0.0227, 0.9562], ["O", 0.7674, 0.7826, 0.4941], ["O", 0.0701, 0.9457, 0.8854], ["O", 0.4264, 0.2573, 0.865], ["O", 0.2009, 0.3012, 0.8329], ["O", 0.7339, 0.3993, 0.6183], ["O", 0.1298, 0.6347, 0.982], ["O", 0.0016, 0.17, 0.9595], ["O", 0.3273, 0.7959, 0.568], ["O", 0.2839, 0.2771, 0.4858], ["Hf", 0.5875, 0.6176, 0.9065], ["O", 0.4069, 0.6089, 0.7336], ["O", 0.2767, 0.4764, 0.9463], ["O", 0.9683, 0.4105, 0.8521], ["O", 0.0339, 0.5491, 0.7032], ["O", 0.9675, 0.7898, 0.9497], ["Hf", 0.0904, 0.0045, 0.7197], ["O", 0.1059, 0.9779, 0.7863], ["O", 0.523, 0.6903, 0.959], ["O", 0.9198, 0.4896, 0.9514], ["O", 0.0019, 0.1695, 0.865], ["O", 0.5837, 0.4047, 0.6995], ["Ta", 0.4966, 0.2081, 0.5799], ["Ta", 0.0235, 0.303, 0.5982], ["O", 0.2731, 0.8385, 0.4801], ["O", 0.7897, 0.2923, 0.4749], ["Ta", 0.7338, 0.8417, 0.552], ["Ta", 0.5549, 0.5699, 0.6967], ["O", 0.8597, 0.2024, 0.8034], ["Ta", 0.1711, 0.9054, 0.8348], ["O", 0.8399, 0.3245, 0.994], ["O", 0.3791, 0.8666, 0.9871], ["O", 0.7667, 0.6606, 0.5692], ["O", 0.6886, 0.6081, 0.6581], ["O", 0.92, 0.0685, 0.4854], ["O", 0.2396, 0.0519, 0.6852], ["Hf", 0.9224, 0.8101, 0.8888], ["O", 0.7438, 0.0036, 0.5339], ["O", 0.6402, 0.597, 0.4564], ["O", 0.9191, 0.7774, 0.7271], ["O", 0.7333, 0.764, 0.9052], ["O", 0.6912, 0.4895, 0.8678], ["O", 0.0079, 0.1165, 0.6117], ["O", 0.6598, 0.6364, 0.7435], ["O", 0.2177, 0.2661, 0.9155], ["O", 0.0341, 0.4243, 0.779], ["O", 0.6373, 0.1803, 0.8518], ["Ta", 0.3202, 0.671, 0.6118], ["O", 0.9231, 0.6219, 0.8758], ["O", 0.4046, 0.0633, 0.5979], ["O", 0.5679, 0.8369, 0.558], ["O", 0.1237, 0.1338, 0.4503], ["O", 0.2958, 0.7989, 0.8139], ["Ta", 0.8187, 0.1544, 0.858], ["O", 0.0316, 0.8993, 0.6644], ["Ta", 0.8522, 0.4691, 0.8969], ["Ta", 0.9031, 0.019, 0.6423], ["O", 0.703, 0.4948, 0.9454], ["O", 0.3999, 0.4949, 0.489], ["O", 0.1835, 0.5205, 0.8636], ["O", 0.8945, 0.2457, 0.5574], ["O", 0.7669, 0.1428, 0.6468], ["Ta", 0.4606, 0.0938, 0.8435], ["O", 0.8977, 0.6182, 0.7897], ["O", 0.5816, 0.96, 0.8132], ["O", 0.3731, 0.8371, 0.6493], ["O", 0.1284, 0.6602, 0.4514], ["O", 0.2879, 0.5484, 0.5713], ["Ta", 0.8135, 0.5701, 0.6154], ["O", 0.6362, 0.2069, 0.5466], ["O", 0.8174, 0.901, 0.6066], ["O", 0.1216, 0.4697, 0.494], ["O", 0.5342, 0.7373, 0.8608], ["O", 0.792, 0.2899, 0.8982], ["O", 0.4787, 0.9874, 0.4908], ["Hf", 0.1213, 0.1155, 0.9174], ["Ta", 0.7997, 0.1655, 0.5171], ["Ta", 0.6998, 0.2974, 0.6628], ["O", 0.4514, 0.108, 0.7813], ["Ta", 0.4149, 0.8389, 0.5164], ["O", 0.7732, 0.8066, 0.821], ["Ta", 0.537, 0.9689, 0.7506], ["Ta", 0.7858, 0.7407, 0.7642], ["O", 0.0741, 0.3141, 0.6577], ["Ta", 0.0373, 0.5716, 0.8229], ["Hf", 0.5891, 0.3298, 0.8919]]}, "definitions": "The barrier for holes is the channel's valence edge less the insulator's, and that for electrons is the insulator's conduction edge less the channel's. By our own rule, the glass's valence edge passes over one filled level for every 20 anions, which in oxides usually puts it 0.2 to 0.7 eV under the highest, and with nitrogen can put it further. Its conduction edge passes over up to as many empty levels that are spread over fewer than ten atoms.", "run_times": ["r²SCAN and HSE06 on the channel's crystal in our DFT code (8 atoms): 26 s on 16 vCPUs (Intel Xeon).", "melt, quench and vibrations of the glass with PET-MAD, 6 runs (102 atoms): 1,448 to 2,273 s each on 4 vCPUs (AMD EPYC).", "r²SCAN relaxation of the glass in our DFT code, 6 runs (102 atoms): 154 to 651 s each on 16 vCPUs (AMD EPYC, Intel Xeon).", "levels of the glass in our DFT code, once with HSE06 and twice with dielectric-dependent PBE0, 6 runs (102 atoms): 283 to 591 s each on 16 vCPUs (AMD EPYC, Intel Xeon).", "melt and quench of the insulator on the channel with PET-MAD, 10 runs (206 atoms): 830 to 1,668 s each on 16 vCPUs (AMD EPYC, Intel Xeon).", "r²SCAN relaxation of the stack in our DFT code, 10 runs (206 atoms): 99 to 617 s each on 16 vCPUs (AMD EPYC, Intel Xeon)."]}